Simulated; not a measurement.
{"formula": "Pr2Ti2O5S2", "space_group": "I4/mmm", "property": "electronic permittivity and Born charges", "method": {"name": "HSE06 perturbation theory, with the ions held, on the structure from r²SCAN", "program": "our DFT code", "known_error": "In our tests of HSE06 on 19 crystals without moments, the electronic permittivity was typically 2% from the measured one, and at worst 35% too low, but no tested crystal had 4f in the core."}, "notes": ["The indices and the reflectance, at normal incidence, hold well below the gap and above the vibrations, and the polarisability is by Clausius and Mossotti's relation. A single permittivity is a mean over directions, and the single index and the reflectance follow from the mean electronic permittivity. The principal indices are listed lowest first, and the birefringence is their spread.", "Tensors have x along a and y in the plane of a and b, and a Born tensor is that of the atom at its site's listed position, with a row for each direction of the field. An element's sites are numbered in the structure's order.", "The structure's stability wasn't tested in HSE06.", "The remaining notes are on the crystal's structure and ground state.", "Pr is calculated as trivalent, with its 4f electrons held in the core, so their moment and levels are left out. Its PAW file is pslibrary's, regenerated with an added f projector that was set by agreement with VASP.", "Pr's filled 4f level can really lie above the anions' bands, and narrow the gap greatly.", "The gap in r²SCAN is typically 20 to 30% too narrow, by our tests."], "caution": "Some of these results are doubtful; see the notes after them.", "values": {"electronic_permittivity": 5.65, "refractive_index": 2.38, "principal_refractive_indices": [2.371, 2.379, 2.379], "birefringence": 0.008, "reflectance_below_the_gap": 0.166, "electronic_polarisability_Å3_per_formula_unit": 25.4, "electronic_permittivity_tensor": [[5.66, 0, 0], [0, 5.66, 0], [0, 0, 5.62]], "born_charges_e": [{"site": "Pr", "mean": 3.79, "tensor": [[4.0, 0, 0], [0, 4.0, 0], [0, 0, 3.37]]}, {"site": "Ti", "mean": 6.52, "tensor": [[6.19, 0, 0], [0, 6.19, 0], [0, 0, 7.18]]}, {"site": "O1", "mean": -3.34, "tensor": [[-0.84, 0, 0], [0, -0.84, 0], [0, 0, -8.36]]}, {"site": "O2", "mean": -3.09, "tensor": [[-2.01, 0, 0], [0, -5.22, 0], [0, 0, -2.05]]}, {"site": "S", "mean": -2.46, "tensor": [[-2.55, 0, 0], [0, -2.55, 0], [0, 0, -2.27]]}]}, "structure": {"cell": {"a": 3.866, "c": 23.421}, "sites": [["Pr", "4e", 0, 0, 0.3351], ["Ti", "4e", 0, 0, 0.0765], ["O", "2a", 0, 0, 0], ["O", "8g", 0, 0.5, 0.0949], ["S", "4e", 0, 0, 0.2029]], "relaxed_in": "r²SCAN", "starting_structure": "a measured one from the Crystallography Open Database"}, "ground_state": {"method": "r²SCAN", "program": "our DFT code", "energy_above_hull_meV_per_atom": 0, "magnetic_order_without_4f_moments": "none"}, "notes_on_the_results": {"notes": ["Where the gap without exact exchange is narrow or closed, as it is here, HSE06's electronic permittivity can be far off."]}, "run_times": {"this_property": ["Our DFT code, HSE06 single point (11 atoms, 49 k-points): 39 s on 16 vCPUs (AMD EPYC).", "Our DFT code, HSE06 DFPT permittivity and Born charges with their ground state (11 atoms, 49 k-points): 11 min on 16 vCPUs (AMD EPYC).", "Together these used 3.2 vCPU-hours."]}}